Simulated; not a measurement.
{"formula": "Ba6MgZn5", "space_group": "Cmmm", "property": "plasma frequency and Fermi velocity", "method": {"name": "r²SCAN", "program": "The DFT code and BoltzTraP2 26.3.1", "known_error": "In our tests on 28 metals, its plasma frequencies missed the measured ones by 13% in the median and were mostly too high, most of all in the magnets Fe and FeSn, at 1.7 and 2.6 times the measured."}, "notes": ["BoltzTraP2 interpolated the bands from 4232 irreducible k-points. The sums over the Fermi surface are at 300 K, without spin–orbit coupling. The plasma frequency is Drude's, unscreened. All electrons are taken to have one mean free path λ, which isn't calculated. Correlations that make electrons heavier are left out."], "structure": {"cell": {"a": 5.802, "b": 17.478, "c": 8.305}, "sites": [["Ba", "4k", 0, 0, 0.2656], ["Ba", "8n", 0, 0.3286, 0.2542], ["Mg", "2b", 0.5, 0, 0], ["Zn", "2c", 0.5, 0, 0.5], ["Zn", "4i", 0, 0.155, 0], ["Zn", "4j", 0, 0.1666, 0.5]], "relaxed_in": "r²SCAN", "starting_structure": "a calculated one from the Alexandria database"}, "values": {"plasma_frequency_eV": 3.88, "rms_fermi_velocity_1e5_m_per_s": 5.29, "resistivity_times_mean_free_path_1e-16_ohm_m2": 17.9, "lowest_plasma_frequency_eV": 3.69, "highest_plasma_frequency_eV": 4.1, "resistivity_times_mean_free_path_along_best_axis_1e-16_ohm_m2": 15.8, "resistivity_times_mean_free_path_along_worst_axis_1e-16_ohm_m2": 20.3}, "ground_state": {"method": "r²SCAN", "program": "dft", "energy_above_hull_meV_per_atom": 42, "magnetic_order": "none"}, "notes_on_the_results": {"notes": ["The plasma frequency is 4.10 eV along a, 3.83 along b and 3.69 along c, with a root mean square of 3.88. On their own k-mesh, these sums have 0.72 states per eV and atom at the Fermi level.", "The resistivity times λ is 15.8 × 10⁻¹⁶ Ω m² along a, 18.2 along b and 20.3 along c, with a harmonic mean of 17.9."]}, "run_times": {"this_property": ["r²SCAN single point with band energies, 12 runs (12 atoms, 120 k-points): from 12 s (bands at 42 k-points) to 1.8 min (bands at 2,116 k-points) on 16 vCPUs (AMD EPYC), summing to 8.8 min.", "BoltzTraP2, band interpolation and Boltzmann transport, 5 runs (12 atoms, 10 bands): from 4 s (99 irreducible k-points) to 15 s (1,576 irreducible k-points) on 4 vCPUs, summing to 35 s.", "BoltzTraP2, band interpolation and Boltzmann transport (12 atoms, 10 bands, 4,232 irreducible k-points): 1.9 min on 32 vCPUs (AMD EPYC).", "Together these used 3.4 vCPU-hours."]}}